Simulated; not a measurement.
{"formula": "Cm2PoS2", "space_group": "P-3m1", "property": "orbital make-up of the electronic states", "method": {"name": "r²SCAN+rVV10, with Löwdin's projections of the states", "program": "our DFT code", "known_error": "In our tests on 61 crystals, our DFT code and VASP agreed within 0.05 eV on a centre and 1 point on a share nine times in ten, but another choice of orbitals often changes a share by 10 to 60% of itself, and typically moves a centre by 0.1 eV, or by 0.3 for an early metal's d and 0.7 for a metal's p."}, "notes": ["Our DFT code projects the states on free atoms' orbitals, made orthogonal by Löwdin's method, and our own script averages over energy, so counts and shares are approximate.", "A shell's centre is the mean energy of the middle 80% of its filled states, over all its element's atoms, and its marks are the means around their 10% and 90% points. Its count includes its share of the bonds, so a formally empty shell has one too.", "Energies are from the valence-band top, and states are counted down to −12 eV, or −17 for Cm 6d, Po 6p and S 3p. A shell may have gaps between its marks, so its centre is a mean and needn't be a level. Weight in a distant band can pull a mark far out, and the centre too.", "In reality the 5f states of Cm are much changed by spin–orbit coupling and by correlation, which are left out, so their figures are only a rough guide.", "The shares of the highest filled and the lowest empty state are means over any states that are degenerate with them. Those within 0.3 eV can differ, since a flatter band nearby can outweigh that state.", "The rest of the states lies in shells that aren't named, such as most elements' outer s, or in no orbital, as between the atoms. Most metals' empty p shells aren't projected on, so their neighbours' counts and shares take in part of that weight.", "The d shell of Cm is wide enough to take in part of the neighbours' states, so its weight in the filled states can be too high.", "These states are calculated without spin–orbit coupling, which would split Po 6p.", "The remaining notes are on the crystal's structure and ground state.", "Rough estimates, from structures that learned potentials relaxed, put some other structures of this formula higher, and DFT didn't calculate them.", "Nearly all the compounds of Cm and Po from which the hull is built are copies of like elements' compounds, so a missing competing phase is likelier than usual.", "Without spin–orbit coupling, the gap in r²SCAN+rVV10 of a compound of Pb, Bi or Po can be far wider than the real one, as it is in PbTe and Bi₂Te₃.", "With spin–orbit coupling a gap in r²SCAN+rVV10 is usually too narrow, so it needn't be nearer the real one than the gap without.", "r²SCAN+rVV10 can choose the wrong magnetic order, or give one to a crystal that really has none."], "structure": {"cell": {"a": 4.587, "c": 7.781}, "sites": [["Cm", "2d", "1/3", "2/3", 0.2727], ["Po", "1a", 0, 0, 0], ["S", "2d", "1/3", "2/3", 0.634]], "relaxed_in": "r²SCAN+rVV10", "starting_structure": "a guess, made by putting other elements into another crystal's structure, with its cell estimated from like compounds, by learned potentials and a fit to DFT's volumes"}, "values": {"filled_shells": {"Cm 6d": {"electrons_per_atom": 1.9, "centre_eV": null, "lower_mark_eV": null, "upper_mark_eV": -1.0}, "Cm 5f": {"electrons_per_atom": 7.1, "centre_eV": -2.92, "lower_mark_eV": -3.4, "upper_mark_eV": -2.3}, "Po 6p": {"electrons_per_atom": 4.5, "centre_eV": -1.48, "lower_mark_eV": -3.3, "upper_mark_eV": -0.5}, "S 3p": {"electrons_per_atom": 4.6, "centre_eV": -2.75, "lower_mark_eV": -4.1, "upper_mark_eV": -1.0}}, "shares_within_0.3_eV_of_the_valence_band_top_percent": {"Po 6p": 58, "S 3p": 23, "Cm 5f": 9, "Cm 6d": 7, "the rest": 2}, "shares_within_0.3_eV_of_the_conduction_band_bottom_percent": {"Cm 5f": 66, "Cm 6d": 25, "S 3p": 2, "Po 6p": 1, "the rest": 6}, "shares_of_the_highest_filled_state_percent": {"S 3p": 46, "Po 6p": 37, "Cm 5f": 12, "Cm 6d": 3, "the rest": 3}, "shares_of_the_lowest_empty_state_percent": {"Cm 6d": 65, "Cm 5f": 26, "S 3p": 2, "Po 6p": 1, "the rest": 6}}, "ground_state": {"method": "r²SCAN+rVV10", "program": "our DFT code", "energy_above_hull_meV_per_atom": 0, "magnetic_order": "antiferromagnetic"}, "notes_on_the_results": {"notes": ["Part of Cm 6d lies far down, among the s bands, which pull its lower mark down to −12.1 eV, and can pull its centre too, which comes out at −3.73 eV, so neither is given as a value."]}, "run_times": {"this_property": ["Our DFT code, r²SCAN+rVV10 single point with density of states (5 atoms, 196 k-points, 1,372-point k-mesh for the density of states, spin-polarised): 31 s on 16 vCPUs (Intel Xeon)."]}}